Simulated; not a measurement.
{"material": "amorphous SiO₂/largely crystalline HfO₂ with an oxide layer of Al, at 3.6×10¹⁴ cations/cm²", "family": "thinner and thicker dipole layers between amorphous silica and largely crystalline hafnia", "design": {"dopant": "Al", "codopant": null, "share": 50, "cations": 4}, "added_cations_1e14_per_cm2": {"Al": 3.63}, "method": "Learned potentials made this structure. NEP89 quenched the two films, and PET-MAD relaxed them, and then, with every mass set to 25 u, melted the middle of the stack at 5000 K, held it at 3200 K for 4.5 ps, cooled it to 1400 K in 9 ps and then to 100 K, and relaxed it. r²SCAN at 500 eV (PAW, Γ point, dipole correction) then relaxed it for up to 12 steps, towards 0.12 eV/Å. Atoms tagged 0 stayed where the potentials put them, and those tagged 2 moved as one body. The undoped stacks' and crystalline oxides' values were calculated beforehand in the DFT code, with the same PAW files. A threshold shift is the vacuum step of a blank, which is the same stack with a layer of HfO₂, less this stack's. The blank's layer has as many cations as this one. What HSE06 adds to the blank is taken from a blank with eight. No cell was tested for whether bonds still join the silica to the hafnia.", "check_against_measurements": "At this dose the method failed its check. With La, Al and Y, mean shifts from the blank were 0.165 V off, where predicting no shift gives 0.166, though the three came out in the measured order. From the stack with no layer, which wasn't the check's zero, they were 0.05 V off. The measured values were interpolated or scaled from other doses, and the other elements and quantities are unchecked at this one. Measured with Al alone, in other stacks: +40 mV for each 10¹⁴/cm² (Suarez-Segovia et al., IEEE Electron Device Letters), and +0.12 V for 0.56 nm of its oxide (Zheng et al., IEEE Transactions on Electron Devices, 2022).", "limits": "There is no silicon channel, gate metal or fixed charge, and the layer was put at the interface by hand. The potentials have no explicit long-range electrostatics. PET-MAD's energies favour large dipoles more than r²SCAN's do, so it probably exaggerates differences between layers. The slab's free faces can set its gap. The melt's height is fixed by an assumed volume for each oxide, which the added thickness mostly repeats.", "note": "This is one small glass. Its step scatters from glass to glass by 0.6 to 1.2 V, depending on the layer, so only the mean of many is a prediction. A state's shares are as the DFT code divides it among the atoms, and another division would give other shares.", "zero_of_the_shifts": "The blank only adds HfO₂ to HfO₂, which should shift nothing, yet its vacuum step lies 0.21 ± 0.05 V from that of the stack with no layer, for an unknown cause. So the zero of these shifts is unsure by about that much, and those from the blank were mostly more negative than the measured ones.", "threshold_shift_of_all_cells_V": {"mean": 0.254, "standard_error": 0.081, "cells": 128, "mean_from_the_stack_with_no_layer": 0.468}, "r2SCAN": {"vacuum_step_hafnia_less_silica_eV": -0.86, "slab_gap_eV": 4.279, "highest_filled_state_shares": {"O": 0.94, "Si": 0.0, "Hf": 0.05, "Al": 0.01}, "lowest_empty_state_shares": {"O": 0.43, "Si": 0.01, "Hf": 0.54, "Al": 0.02}, "threshold_shift_V": -0.388, "largest_force_left_eV_per_angstrom": 0.109, "dopants": {"Al": {"effective_coordination_number": 4.16, "oxygen_bond_angstrom": 1.794, "share_of_its_oxygens_on_Si": 0.27, "share_of_its_oxygens_on_Hf": 0.73}}, "Si_O_Si_bridges": 43, "oxygens_on_one_Si": 10, "O_O_bonds": 0}, "structure_from_the_learned_potentials": {"cell_angstrom": [10.5, 10.5, 28.0], "elements": "O O O O O O O O O O Si O O Si O Si O Si Si Si O O Si O Si Si O O O O O O O O O Si Si Si Si O O O O Si Si Si Si O O O O O O Si O Si Si Si O Si Si O O O Si O O O O O O O Hf O O Hf O O O Hf Hf O Hf O Hf Hf Hf Hf O Hf O O Hf O O O Hf Hf Hf O O O O O O O O O O O O Hf Hf O Hf Hf O O O Hf O O Hf O O O O O Hf O O O O O O Hf O O Hf O O O O Hf O O O Al O Al Al O O Al", "tags": "0000001010011001100101110011100000010111111100110101001010111010101111111112112222111122112121221122222111122212112212111111212121221221221122221111111111", "positions_angstrom": [[5.554, 1.892, 6.471], [6.562, 4.452, 5.963], [10.26, 9.547, 7.908], [0.335, 1.472, 9.027], [4.855, 10.169, 7.835], [3.696, 0.195, 5.495], [8.493, 4.75, 11.959], [0.95, 10.071, 5.582], [0.554, 8.599, 12.267], [6.982, 8.707, 7.936], [5.445, 3.518, 6.765], [3.876, 7.016, 13.94], [2.703, 2.432, 12.243], [2.313, 3.588, 6.399], [0.058, 5.784, 8.174], [3.586, 7.078, 9.98], [0.013, 6.316, 13.366], [0.138, 5.9, 6.56], [1.889, 1.726, 8.631], [4.947, 7.174, 12.699], [4.656, 7.613, 8.741], [4.769, 0.74, 11.625], [3.473, 1.135, 15.234], [8.049, 3.649, 9.642], [2.177, 0.62, 5.955], [10.296, 10.442, 9.237], [9.183, 2.278, 11.533], [9.779, 0.46, 13.15], [0.131, 4.245, 10.301], [8.821, 9.131, 5.878], [3.919, 3.954, 6.307], [5.776, 3.847, 8.355], [0.394, 7.495, 6.21], [2.238, 0.575, 7.563], [6.264, 9.827, 5.695], [5.865, 10.036, 11.675], [7.304, 8.705, 6.323], [3.278, 1.25, 11.333], [0.774, 5.636, 9.63], [2.418, 0.1, 14.567], [9.127, 10.466, 10.372], [6.681, 5.728, 10.407], [4.356, 6.534, 11.31], [2.829, 6.519, 15.125], [7.601, 5.665, 6.405], [6.919, 4.729, 9.159], [8.82, 0.71, 11.814], [5.359, 8.777, 12.594], [7.612, 5.646, 8.028], [2.914, 8.37, 10.703], [9.173, 5.46, 5.959], [9.599, 10.411, 16.267], [2.057, 3.175, 7.946], [10.387, 9.056, 6.366], [1.016, 9.655, 9.88], [5.102, 0.3, 6.351], [7.514, 6.052, 11.8], [5.566, 8.991, 8.701], [2.423, 5.994, 9.49], [1.642, 9.179, 11.239], [9.142, 3.74, 10.841], [7.103, 7.134, 5.868], [6.344, 6.34, 12.903], [1.957, 2.213, 5.532], [10.172, 7.204, 12.101], [1.336, 4.87, 6.049], [5.972, 9.466, 10.175], [8.545, 7.326, 11.826], [3.706, 6.55, 16.543], [0.263, 6.76, 10.648], [2.99, 1.552, 9.792], [7.281, 0.23, 12.16], [4.867, 3.063, 17.467], [8.505, 4.575, 18.292], [8.318, 7.023, 18.822], [1.39, 7.273, 20.973], [10.207, 5.239, 16.141], [6.486, 4.21, 16.837], [8.39, 5.907, 22.449], [10.14, 4.608, 22.078], [4.892, 2.024, 20.976], [4.892, 5.904, 22.445], [10.13, 5.88, 18.261], [8.27, 1.846, 18.778], [1.235, 3.747, 16.125], [8.38, 8.444, 16.816], [6.638, 9.856, 22.075], [6.643, 4.611, 22.076], [8.943, 7.773, 15.096], [6.656, 0.296, 18.494], [6.639, 8.384, 20.683], [3.161, 3.906, 17.009], [1.389, 2.022, 20.977], [1.651, 7.057, 18.708], [1.389, 8.713, 22.498], [8.388, 0.655, 22.452], [4.94, 8.248, 17.219], [10.145, 0.684, 18.22], [10.138, 9.858, 22.076], [3.141, 3.134, 20.691], [10.14, 3.134, 20.69], [8.387, 8.714, 22.495], [4.894, 3.464, 22.502], [4.976, 9.693, 18.628], [3.086, 9.034, 17.09], [4.867, 7.029, 18.811], [1.219, 4.616, 18.134], [4.887, 0.655, 22.448], [10.14, 8.384, 20.686], [3.14, 8.385, 20.686], [10.128, 2.456, 17.055], [8.39, 7.272, 20.97], [3.103, 5.519, 18.362], [1.102, 9.765, 18.212], [4.889, 7.272, 20.971], [3.141, 4.608, 22.078], [1.463, 1.612, 18.858], [1.391, 5.903, 22.446], [6.531, 9.706, 16.406], [6.699, 5.712, 18.334], [10.224, 7.662, 17.278], [4.905, 4.54, 18.799], [1.461, 1.477, 13.482], [1.525, 7.493, 15.518], [8.391, 3.465, 22.502], [0.144, 2.396, 14.646], [10.137, 5.855, 20.49], [4.98, 1.011, 14.673], [8.39, 2.021, 20.977], [4.859, 1.746, 18.965], [1.39, 3.462, 22.505], [3.133, 0.606, 20.491], [6.675, 7.156, 16.884], [3.14, 5.857, 20.491], [10.136, 0.606, 20.492], [2.964, 0.196, 18.452], [4.89, 8.712, 22.499], [6.637, 0.606, 20.491], [8.177, 2.992, 17.088], [8.397, 9.822, 18.461], [1.387, 0.654, 22.45], [6.642, 5.856, 20.488], [6.643, 3.135, 20.688], [3.139, 9.859, 22.076], [7.902, 1.729, 15.08], [2.219, 0.066, 11.905], [3.622, 1.231, 16.848], [9.482, 1.035, 14.894], [2.121, 5.11, 14.9], [10.342, 6.716, 15.067], [1.438, 8.261, 17.287], [2.635, 2.501, 14.889], [6.437, 1.698, 17.014], [6.481, 0.767, 15.484]]}, "structure_after_r2SCAN": {"cell_angstrom": [10.5, 10.5, 28.0], "elements": "O O O O O O O O O O Si O O Si O Si O Si Si Si O O Si O Si Si O O O O O O O O O Si Si Si Si O O O O Si Si Si Si O O O O O O Si O Si Si Si O Si Si O O O Si O O O O O O O Hf O O Hf O O O Hf Hf O Hf O Hf Hf Hf Hf O Hf O O Hf O O O Hf Hf Hf O O O O O O O O O O O O Hf Hf O Hf Hf O O O Hf O O Hf O O O O O Hf O O O O O O Hf O O Hf O O O O Hf O O O Al O Al Al O O Al", "tags": "0000001010011001100101110011100000010111111100110101001010111010101111111112112222111122112121221122222111122212112212111111212121221221221122221111111111", "positions_angstrom": [[5.554, 1.892, 6.471], [6.562, 4.452, 5.963], [10.26, 9.547, 7.908], [0.335, 1.472, 9.027], [4.855, 10.169, 7.835], [3.696, 0.195, 5.495], [8.528, 4.765, 11.94], [0.95, 10.071, 5.582], [0.592, 8.626, 12.242], [6.982, 8.707, 7.936], [5.445, 3.518, 6.765], [3.963, 7.078, 13.885], [2.793, 2.462, 12.171], [2.313, 3.588, 6.399], [0.058, 5.784, 8.174], [3.601, 7.074, 9.97], [0.094, 6.322, 13.312], [0.138, 5.9, 6.56], [1.889, 1.726, 8.631], [5.02, 7.203, 12.653], [4.656, 7.613, 8.741], [4.847, 0.768, 11.567], [3.648, 1.206, 15.144], [8.062, 3.659, 9.625], [2.177, 0.62, 5.955], [10.296, 10.442, 9.237], [9.186, 2.288, 11.497], [9.884, 0.496, 13.093], [0.149, 4.253, 10.287], [8.821, 9.131, 5.878], [3.919, 3.954, 6.307], [5.776, 3.847, 8.355], [0.394, 7.495, 6.21], [2.238, 0.575, 7.563], [6.264, 9.827, 5.695], [5.93, 10.056, 11.651], [7.304, 8.705, 6.323], [3.354, 1.263, 11.278], [0.791, 5.641, 9.621], [2.606, 0.148, 14.495], [9.133, 10.463, 10.362], [6.714, 5.744, 10.398], [4.402, 6.551, 11.285], [2.944, 6.576, 15.067], [7.601, 5.665, 6.405], [6.919, 4.729, 9.159], [8.872, 0.721, 11.803], [5.423, 8.803, 12.563], [7.612, 5.646, 8.028], [2.934, 8.371, 10.678], [9.173, 5.46, 5.959], [9.75, 10.506, 16.175], [2.057, 3.175, 7.946], [10.387, 9.056, 6.366], [1.043, 9.69, 9.872], [5.102, 0.3, 6.351], [7.564, 6.071, 11.777], [5.566, 8.991, 8.701], [2.44, 5.984, 9.491], [1.684, 9.204, 11.218], [9.161, 3.752, 10.821], [7.103, 7.134, 5.868], [6.402, 6.362, 12.881], [1.957, 2.213, 5.532], [10.218, 7.229, 12.073], [1.336, 4.87, 6.049], [6.017, 9.472, 10.157], [8.589, 7.347, 11.8], [3.846, 6.616, 16.463], [0.279, 6.785, 10.61], [3.032, 1.559, 9.746], [7.34, 0.23, 12.168], [5.042, 3.168, 17.363], [8.664, 4.681, 18.213], [8.482, 7.132, 18.708], [1.567, 7.377, 20.863], [10.33, 5.3, 16.074], [6.652, 4.331, 16.741], [8.567, 6.011, 22.339], [10.318, 4.712, 21.968], [5.07, 2.128, 20.866], [5.07, 6.008, 22.335], [10.286, 5.98, 18.169], [8.433, 1.96, 18.665], [1.388, 3.81, 16.069], [8.53, 8.543, 16.72], [6.816, 9.961, 21.965], [6.82, 4.715, 21.966], [9.088, 7.857, 15.004], [6.816, 0.412, 18.382], [6.816, 8.488, 20.573], [3.318, 3.977, 16.929], [1.566, 2.126, 20.867], [1.818, 7.154, 18.605], [1.566, 8.817, 22.388], [8.565, 0.759, 22.342], [5.092, 8.349, 17.115], [10.303, 0.783, 18.122], [10.315, 9.962, 21.966], [3.318, 3.238, 20.581], [10.318, 3.238, 20.58], [8.564, 8.818, 22.385], [5.071, 3.568, 22.392], [5.145, 9.787, 18.517], [3.234, 9.115, 16.993], [5.031, 7.125, 18.701], [1.379, 4.713, 18.047], [5.064, 0.759, 22.338], [10.318, 8.488, 20.576], [3.317, 8.489, 20.576], [10.294, 2.55, 16.965], [8.567, 7.376, 20.86], [3.269, 5.602, 18.274], [1.254, 9.866, 18.1], [5.066, 7.376, 20.861], [3.318, 4.712, 21.968], [1.645, 1.711, 18.735], [1.568, 6.007, 22.336], [6.689, 9.819, 16.289], [6.856, 5.819, 18.229], [10.379, 7.754, 17.182], [5.075, 4.634, 18.697], [1.592, 1.513, 13.437], [1.651, 7.555, 15.442], [8.568, 3.569, 22.392], [0.277, 2.466, 14.555], [10.315, 5.959, 20.38], [5.146, 1.121, 14.558], [8.568, 2.126, 20.867], [5.05, 1.847, 18.853], [1.567, 3.566, 22.395], [3.31, 0.71, 20.381], [6.825, 7.265, 16.789], [3.317, 5.961, 20.381], [10.313, 0.71, 20.382], [3.126, 0.283, 18.348], [5.067, 8.816, 22.389], [6.814, 0.71, 20.381], [8.351, 3.127, 16.986], [8.554, 9.931, 18.361], [1.564, 0.758, 22.34], [6.819, 5.96, 20.378], [6.82, 3.239, 20.578], [3.316, 9.964, 21.966], [8.05, 1.833, 14.95], [2.301, 0.084, 11.864], [3.819, 1.299, 16.752], [9.61, 1.123, 14.814], [2.243, 5.17, 14.83], [10.468, 6.775, 15.004], [1.587, 8.354, 17.196], [2.774, 2.553, 14.819], [6.617, 1.818, 16.897], [6.642, 0.879, 15.377]]}, "run_times": ["melt and quench of 2 cells with the learned potential PET-MAD, 64 runs (154 atoms): 1,910 to 7,190 s each on 4 vCPUs (AMD EPYC, Intel Xeon).", "r²SCAN relaxation, 128 runs (154 atoms): 103 to 840 s each on 16 vCPUs (AMD EPYC, Intel Xeon).", "HSE06 single point, 4 runs (154 atoms): 361 to 595 s each on 16 vCPUs (AMD EPYC)."]}